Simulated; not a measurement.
{"formula": "Mn2GeTe4", "space_group": "Pnma", "property": "magnetic ground state among collinear orders", "method": {"name": "r²SCAN+rVV10", "program": "dft", "known_error": "On metals of V to Ni other than oxides and halides in our tests, it told rightly whether a magnet has a net moment or is an antiferromagnet in 82 of 96, made strong magnets' net moments 14% too large on average, and gave moments to 13 of 22 that have no magnetic order. Its competing phases and elements may have used any of our builds. Put on one zero, their energies agreed within 0.13 meV per atom in nine of ten, but about one magnetic run in fifty ended in another state."}, "notes": ["The moments are spins alone, and a site's is that within a sphere whose radius is about 0.4 of its atom's shortest bond.", "A label such as Mn1 counts that element's sites, in the structure's order.", "The values with spin–orbit coupling rest on a further run, with no atom moved and the spins started along c. All the others leave it out.", "The polarisation is averaged over about 0.1 eV, and is negative since it favours the spin of the negative moments.", "Moments that are too large can reverse the polarisation's sign, as they do in iron.", "In our tests, without rVV10, r²SCAN made most magnetic metals' net moments too large, a few by over half. A weak moment can be several times too large, and even a large one may not be real."], "caution": "Some of these results are doubtful; see the notes after them.", "structure": {"cell": {"a": 14.313, "b": 8.255, "c": 6.793}, "sites": [["Mn", "4a", 0, 0, 0], ["Mn", "4c", 0.2326, 0.25, 0.4991], ["Ge", "4c", 0.4149, 0.25, 0.0906], ["Te", "4c", 0.0794, 0.25, 0.2433], ["Te", "4c", 0.4073, 0.25, 0.7103], ["Te", "8d", 0.1692, -0.0056, 0.7595]], "relaxed_in": "r²SCAN+rVV10", "starting_structure": "a calculated one from the Open Quantum Materials Database"}, "values": {"magnetic_order": "ferrimagnetic", "kind_of_order_is_decided_in_this_method": false, "net_moment_μB_per_formula_unit": 0.01, "magnetisation_T": 0.001, "site_moments_μB": {"Mn1": -4.36, "Mn2": 4.37}, "spin_polarisation_at_fermi_level_percent": -30, "with_spin_orbit": {"sizes_of_spin_moments_μB": {"Mn": 4.36}}, "without_it_on_the_same_k_points": {"sizes_of_spin_moments_μB": {"Mn": 4.36}}, "list_of_orders": [{"order": "the ground state's order (spins opposed in none of the Mn1–Mn1 pairs at 4.12 Å, all of the Mn1–Mn2 pairs at 4.31 Å, all at 5.22 Å and none of the Mn2–Mn2 pairs at 5.37 Å)", "energy_meV_per_magnetic_atom": -56}, {"order": "spins opposed in none of the Mn1–Mn1 pairs at 4.12 Å, none of the Mn1–Mn2 pairs at 4.31 Å, all at 5.22 Å and all of the Mn2–Mn2 pairs at 5.37 Å", "energy_meV_per_magnetic_atom": -53}, {"order": "spins opposed in all of the Mn1–Mn1 pairs at 4.12 Å, half of the Mn1–Mn2 pairs at 4.31 Å, half at 5.22 Å and all of the Mn2–Mn2 pairs at 5.37 Å", "energy_meV_per_magnetic_atom": -51}, {"order": "parallel spins", "energy_meV_per_magnetic_atom": 0}]}, "ground_state": {"method": "r²SCAN+rVV10", "program": "dft", "energy_above_hull_meV_per_atom": 36}, "notes_on_the_results": {"notes": ["Another order lies about as low in the rougher runs, and the net moment is small, so the kind of order isn't decided.", "By their coarse meshes of k-points, the list's energies can be several meV off.", "Its opposed Mn moments are equal, as in an antiferromagnet, and it counts as ferrimagnetic only because no symmetry relates their sites. Spins are parallel out to 4.13 Å, and opposed in all of the Mn1–Mn2 pairs at 4.35 Å and in all at 5.18 Å.", "This is the lowest state found from 26 collinear starts. The list's distances and energies, per Mn, are from rougher runs with fewer k-points, on the structure relaxed from parallel spins. With the two compared states relaxed and with the full k-points, this state lies 61 meV per Mn below parallel spins. The list leaves out further states, from −51 up.", "By our own fit to the orders' energies, the couplings compete. So a non-collinear order, which this search leaves out, may be lower."]}}